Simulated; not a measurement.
{"title": "Diffusion of N through Mo₃Si, as an interstitial", "series": ["Light impurities in Mo₃Si, between the sites", "N in silicides, between the sites"], "method": "Plane-wave PAW DFT in VASP 6.6.1, in a neutral periodic cell of the ideal crystal, of fixed size, with no spin–orbit coupling. The supercells have no spin, though PBEsol tested the guest's main structures for a moment. The learned potentials PET-MAD-S 1.6 and PET-OMat-S 1.0 proposed structures and shaped the optimiser's steps, and give none of the values. r²SCAN relaxed them with quicker settings: a coarse 2×2×2 k-mesh, a smearing of 0.2 eV, a cutoff of 400 eV, and softer PAW datasets, some with fewer semicore shells. Those also gave the guest's force constants, by central differences with the host held still. Its final energies are single points at 500 eV, with the recommended or harder datasets, on a 4×4×4 mesh in the coarse mesh's density (Harris's energy), extrapolated from a smearing of 0.1 eV to none. For those each structure was given any symmetry that it had within 0.1 Å, and stretched to those datasets' lattice, which was relaxed at 800 eV. r²SCAN+rVV10, PBEsol and RPBE gave single points at those structures on the coarse mesh, stretched to each one's own lattice (for r²SCAN+rVV10 only to first order, by the pressure), and take r²SCAN's correction for the mesh and its force constants. Each relaxed its own gases and elements.", "search": "Between them the potentials found 10 forms and tried 119 paths. r²SCAN's runs on those that could matter numbered 12 for single points, 2 for relaxations and 2 for searches for saddles. Each new saddle that converged was followed down to its ends. Twenty random cases were searched again, harder and from another seed but with the same potentials. They gave no path that was over 0.02 eV (1%) lower. The guest may push out a host atom that stays near, but the crystal has no other defect. In a real film, grain boundaries are often much faster than the lattice.", "definitions": "A migration barrier is the highest saddle of the lowest path found on which the guest can travel without end in those directions, over its lowest form. Directions are on the conventional cell's three axes. The diffusivity is a lone interstitial's, from harmonic transition-state theory for each hop found, summed over the crystal's network of them. It counts only the guest's own vibrations, and leaves out the host's, tunnelling, recrossing, expansion, melting and changes of phase. The theory fails where a barrier is under a few kT, and an error of 0.1 eV is 0.75 decades at 400 °C. The activation energy and D₀ are those of the tangent to ln D against 1/kT. The permeability is the interstitials' steady flux times a film's thickness, with 1 bar of each named gas on one side and no guest on the other. It assumes a dilute solution, surfaces in equilibrium with the gases, and that no compound of the guest forms, so under a reactive gas it's only a coefficient, to be scaled down to the guest's real activity. A relaxation volume is the defect's swelling of the crystal at a fixed shape: the rise in the cell's pressure times its volume, over the bulk modulus for an even scaling of the perfect crystal. A free crystal's can differ much where the crystal is anisotropic or its atoms shift under pressure, and a small one even in sign. The strain energy is roughly what the even swelling would release, and hasn't been taken off.", "known_errors": "The main method was set against measurements of B, C, N or O in compounds: 1 of its activation energies was off by 8% (0.17 eV too high). That had too few cases for a verdict. Any other quantity here is unchecked. In tests, a still finer mesh moved barriers by up to 0.04 eV (3%) in eight cases, harder datasets at 600 eV by up to 0.01 eV (1%) in six, and a self-consistent density by as much in five. The fine mesh's own correction can be 0.2 eV (about 10%), so the path that the coarse one chose may not be quite the lowest. The cell's size wasn't tested. Relaxation volumes come from the coarse mesh, and were up to 12% off for five interstitials, and probably about 20% for copper's vacancy, though one doubtful test gave 50%. A hop that seemed to lie well under the highest had only one single point, which can miss its top.", "host": {"name": "Mo₃Si", "structure": "Cr₃Si type (A15)", "space_group": "Pm-3n (223)", "r²SCAN lattice constants, Å": [4.89, 4.89, 4.89], "r²SCAN bulk modulus, under a uniform stretch with no relaxation, GPa": 265, "supercell": "128 sites, about 14 Å or more from their images", "formation energy, eV per atom": {"r²SCAN": -0.33, "r²SCAN+rVV10": -0.34, "PBEsol": -0.37, "RPBE": -0.31}, "r²SCAN mean Bader charges, e": {"Mo": 0.2, "Si": -0.61}}, "traps": "In r²SCAN, the Mo vacancy binds this guest by 1.76 eV. In r²SCAN, the Si vacancy binds this guest by 2.13 eV. That vacancy isn't a plain one: with the guest a host atom takes another element's site. Such traps lower the effective diffusivity, but not the steady permeation by interstitials.", "values": {"migration barrier in all three dimensions, eV": {"static": {"r²SCAN": 0.75, "r²SCAN+rVV10": 0.75, "PBEsol": 0.65, "RPBE": 0.65}, "with zero-point energies": {"r²SCAN": 0.72, "r²SCAN+rVV10": 0.72, "PBEsol": 0.62, "RPBE": 0.62}}, "agreement": "r²SCAN, r²SCAN+rVV10, PBEsol and RPBE put the lowest static barrier from 0.65 to 0.75 eV, a spread of 13% of r²SCAN's value.", "diffusivity": {"log₁₀ D, with D in m²/s": {"100 °C": {"r²SCAN": -16.8, "r²SCAN+rVV10": -16.9, "PBEsol": -15.4, "RPBE": -15.4}, "400 °C": {"r²SCAN": -12.3, "r²SCAN+rVV10": -12.4, "PBEsol": -11.6, "RPBE": -11.6}, "800 °C": {"r²SCAN": -10.3, "r²SCAN+rVV10": -10.3, "PBEsol": -9.8, "RPBE": -9.8}}, "activation energy at 400 °C, eV": {"r²SCAN": 0.74, "r²SCAN+rVV10": 0.75, "PBEsol": 0.64, "RPBE": 0.64}, "log₁₀ D₀ at 400 °C, with D₀ in m²/s": {"r²SCAN": -6.8, "r²SCAN+rVV10": -6.8, "PBEsol": -6.8, "RPBE": -6.8}}, "log₁₀ of the permeability, in atoms m⁻¹ s⁻¹": {"under N₂": {"100 °C": {"r²SCAN": -23.7, "r²SCAN+rVV10": -22.5, "PBEsol": -19.4, "RPBE": -25.7}, "400 °C": {"r²SCAN": -5.0, "r²SCAN+rVV10": -4.4, "PBEsol": -2.6, "RPBE": -6.1}, "800 °C": {"r²SCAN": 3.7, "r²SCAN+rVV10": 4.2, "PBEsol": 5.2, "RPBE": 3.0}}, "under NH₃ and H₂": {"100 °C": {"r²SCAN": -27.0, "r²SCAN+rVV10": -25.9, "PBEsol": -26.0, "RPBE": -26.8}, "400 °C": {"r²SCAN": -4.3, "r²SCAN+rVV10": -3.6, "PBEsol": -3.7, "RPBE": -4.2}, "800 °C": {"r²SCAN": 6.5, "r²SCAN+rVV10": 6.9, "PBEsol": 6.8, "RPBE": 6.5}}}}, "the lowest form, in r²SCAN": {"form": "The guest lies 1.26 Å from the nearest site, which is one of Si.", "guest's nearest atoms' distances, Å": {"Si": [1.69], "Mo": [1.99, 2.0]}, "guest's Bader charge, e": -1.78, "guest's Bader volume, Å³": 9.4, "quanta of the guest's vibrations, meV": [46, 74, 101], "relaxation volume, Å³": 9.4, "strain energy of the fixed cell, eV": 0.04, "atoms around the guest (x y z from it, Å)": "Si -0.87 1.31 0.61; Mo 1.92 -0.22 0.47; Mo -0.70 -1.64 -0.91; Mo 0.54 0.94 -1.95; Mo -0.61 -1.42 1.63; Mo 1.86 2.25 0.47; Mo -1.92 0.99 -2.06; Si 1.83 -1.50 -2.05; Mo 0.59 1.04 2.94; Mo -3.15 -0.25 0.44; Mo 1.82 -2.69 0.43"}, "the highest saddle for travel in all three dimensions, in r²SCAN": {"on a hop in which": "the guest moves 1.4 Å", "form": "The guest lies 1.59 Å from the nearest site, which is one of Mo.", "guest's nearest atoms' distances, Å": {"Si": [1.91], "Mo": [1.92, 1.95, 1.95]}, "guest's Bader charge, e": -1.62, "guest's Bader volume, Å³": 9.1, "quanta of the guest's vibrations across the path, meV": [58, 100], "relaxation volume, Å³": 10.1, "strain energy of the fixed cell, eV": 0.05, "atoms around the guest (x y z from it, Å)": "Si -0.94 0.00 1.66; Mo 1.86 0.00 0.48; Mo -1.07 1.31 -0.97; Mo -1.07 -1.31 -0.97; Mo 1.48 0.00 -2.01; Mo 0.35 2.48 1.61; Mo 0.35 -2.48 1.61; Si 1.57 2.49 -0.85; Si 1.57 -2.49 -0.85; Mo 1.59 0.00 2.86; Mo -3.38 0.00 0.37; Si -0.93 0.00 -3.31"}, "path": {"about": "These hops can be repeated without end, with any steps between forms that differ by under 0.35 Å, which are taken to have no barrier and aren't listed. Energies here are r²SCAN's with the quicker settings, which can be 0.1 eV or more off, over form A, which is the lowest. A form with no energy wasn't fully relaxed in DFT, and its shape may be a learned potential's.", "forms": {"A": {"energy, eV": 0.0, "form": "The guest lies 1.26 Å from the nearest site, which is one of Si.", "guest's nearest atoms' distances, Å": {"Si": [1.69], "Mo": [1.99, 2.0]}}, "B": {"energy, eV": null, "form": "The guest lies 1.6 Å from the nearest site, which is one of Mo.", "guest's nearest atoms' distances, Å": {"Mo": [1.89, 1.9, 1.96, 1.98]}}}, "hops": [{"from": "A", "to": "B", "in which": "the guest moves 1.4 Å", "top, eV": 0.77}, {"from": "B", "to": "A", "in which": "the guest moves 1.4 Å", "top, eV": 0.77}]}, "run_times": ["a perfect crystal, relaxed in r²SCAN in VASP, 4 runs (1 to 8 atoms): 74 to 553 s each on 32 vCPUs (AMD EPYC, Intel Xeon).", "a perfect crystal, relaxed in PBEsol in VASP, 3 runs (1 to 8 atoms): 35 to 186 s each on 32 vCPUs (AMD EPYC).", "a perfect crystal, relaxed in RPBE in VASP, 3 runs (1 to 8 atoms): 33 to 226 s each on 32 vCPUs (AMD EPYC, Intel Xeon).", "a perfect crystal, relaxed in r²SCAN+rVV10 in VASP, 3 runs (1 to 8 atoms): 50 to 246 s each on 32 vCPUs (AMD EPYC).", "a reference gas, relaxed in r²SCAN in VASP, with its vibrations, 3 runs (2 to 4 atoms): 197 to 542 s each on 16 vCPUs (AMD EPYC).", "a reference gas, relaxed in PBEsol in VASP, with its vibrations, 3 runs (2 to 4 atoms): 131 to 211 s each on 16 vCPUs (AMD EPYC).", "a reference gas, relaxed in RPBE in VASP, with its vibrations, 3 runs (2 to 4 atoms): 90 to 210 s each on 16 vCPUs (AMD EPYC).", "a reference gas, relaxed in r²SCAN+rVV10 in VASP, with its vibrations, 3 runs (2 to 4 atoms): 550 to 1,448 s each on 16 vCPUs (AMD EPYC).", "single points in r²SCAN and r²SCAN+rVV10 in VASP, with Bader charges by critic2, and r²SCAN's levels on the fine mesh, 3 runs (128 to 129 atoms): 9,549 to 12,194 s each on 32 vCPUs (AMD EPYC).", "a PBEsol single point in VASP, on the coarse mesh, 3 runs (128 to 129 atoms): 1,551 to 1,729 s each on 16 vCPUs (AMD EPYC).", "a RPBE single point in VASP, on the coarse mesh, 3 runs (128 to 129 atoms): 1,518 to 1,841 s each on 16 vCPUs (AMD EPYC, Intel Xeon).", "a search for forms and paths with the learned potential PET-MAD-S 1.6, which only proposes structures (129 atoms): 1,326 s on 8 vCPUs (Intel Xeon).", "a search for forms and paths with the learned potential PET-OMat-S 1.0, which only proposes structures (129 atoms): 1,380 s on 8 vCPUs (AMD EPYC).", "the choice of the next runs, with any further paths from the learned potential PET-MAD-S 1.6, 5 runs: 1 to 5 s each on 4 vCPUs (AMD EPYC, Intel Xeon).", "a r²SCAN single point in VASP, to screen a proposed structure, 12 runs (129 atoms): 1,174 to 1,949 s each on 16 vCPUs (AMD EPYC, Intel Xeon).", "a r²SCAN relaxation in VASP, with the guest's force constants, 2 runs (129 atoms): 7,676 to 8,187 s each on 32 vCPUs (AMD EPYC).", "a r²SCAN search for a saddle in VASP, with the guest's force constants and a descent to its ends, 2 runs (129 atoms): 4,085 to 12,712 s each on 32 vCPUs (AMD EPYC).", "PBEsol single points in VASP, with and without spin, 2 runs (129 atoms): 3,825 to 4,083 s each on 16 vCPUs (AMD EPYC, Intel Xeon)."]}